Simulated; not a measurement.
{"material": "amorphous La₃₁Ge₂₇Ti₂₇Ta₁₅ oxide", "nominal_atomic_percent": {"Ge": 9.25, "La": 10.62, "O": 65.75, "Ta": 5.14, "Ti": 9.25}, "how_its_cells_were_made": "The learned potential PET-MAD-S 1.6 cooled 6 melts of about 99 atoms (starting temperature 3500 to 4200 K) at 77 to 91 K/ps, with its pressure corrected to DFT's, to 45% of their starting temperature, and then to 300 K in a few ps. VASP, in r²SCAN+rVV10 without spin, then relaxed each glass's atoms and volume at 0 K. Springs kept the hot anions from pairing. So fast a quench leaves more disorder than a real glass has, and the composition may really crystallise or unmix.", "cell": "Number 5 of 6. One cell's values scatter about the glass's.", "atoms_in_the_cell": {"Ge": 9, "La": 11, "O": 65, "Ta": 5, "Ti": 9}, "structure": {"method": "A learned potential's quench, last relaxed in r²SCAN+rVV10 by our DFT code.", "cubic_cell_side_angstrom": 10.908, "positions_angstrom": {"Ge": [[5.1, 8.77, 5.78], [3.8, 3.84, 2.36], [1.91, 7.83, 0.69], [2.63, 8.72, 8.64], [6.54, 0.09, 1.36], [6.93, 4.69, 2.01], [6.72, 1.44, 7.34], [2.19, 8.6, 4.89], [3.86, 1.76, 8.25]], "La": [[1.53, 4.08, 7.06], [4.93, 7.67, 2.27], [6.51, 2.55, 4.24], [10.87, 10.83, 1.83], [5.74, 2.83, 10.43], [9.91, 3.58, 10.77], [9.18, 7.35, 1.97], [2.77, 1.06, 4.63], [0.78, 0.72, 8.59], [10.19, 7.1, 9.05], [4.98, 5.62, 7.59]], "O": [[6.79, 9.31, 1.79], [9.13, 9.22, 8.59], [1.16, 9.9, 4.3], [10.2, 5.11, 2.06], [2.58, 1.62, 7.07], [9.46, 3.36, 4.15], [1.51, 9.61, 7.72], [7.1, 0.59, 2.99], [7.25, 7.72, 3.67], [8.58, 6.9, 10.65], [4.22, 3.45, 8.4], [8.07, 2.12, 6.03], [7.5, 1.03, 0.22], [1.26, 3.33, 9.48], [5.44, 7.06, 5.56], [0.06, 2.51, 1.84], [10.48, 0.34, 6.42], [7.29, 4.96, 6.4], [9.25, 6.34, 4.49], [6.71, 9.85, 9.93], [6.58, 7.38, 8.64], [5.96, 5.06, 9.82], [10.43, 8.45, 5.92], [8.0, 7.56, 6.47], [7.09, 4.87, 3.73], [7.86, 0.23, 7.89], [5.98, 9.46, 7.15], [0.93, 2.57, 4.99], [3.41, 3.72, 0.6], [10.65, 5.8, 7.13], [0.76, 5.27, 4.61], [0.48, 8.19, 1.57], [1.26, 10.62, 10.72], [8.93, 4.84, 8.9], [3.99, 7.85, 7.96], [3.75, 9.74, 9.62], [0.45, 5.53, 10.58], [5.61, 9.59, 4.3], [5.48, 1.62, 6.07], [2.92, 7.61, 3.63], [5.6, 3.52, 1.89], [4.92, 0.55, 0.94], [1.54, 7.95, 9.84], [3.47, 9.52, 5.7], [2.09, 4.24, 2.95], [2.77, 6.32, 0.76], [4.21, 5.43, 3.11], [6.7, 6.3, 1.42], [7.88, 3.81, 0.87], [4.07, 2.54, 3.58], [10.2, 3.07, 7.15], [10.05, 0.76, 3.98], [2.35, 0.62, 2.07], [1.75, 7.16, 5.76], [5.41, 0.99, 8.58], [3.14, 9.06, 1.14], [9.29, 9.73, 0.36], [3.33, 4.93, 5.73], [9.75, 1.21, 9.82], [7.22, 2.86, 8.36], [8.18, 10.03, 5.44], [2.67, 5.54, 8.73], [5.31, 7.73, 10.74], [9.35, 9.36, 3.3], [3.11, 1.34, 9.84]], "Ta": [[2.18, 4.81, 10.34], [9.98, 2.0, 5.46], [0.1, 3.87, 3.13], [8.51, 10.65, 9.89], [3.03, 0.02, 0.43]], "Ti": [[6.77, 6.57, 10.31], [8.46, 3.94, 7.48], [7.5, 6.4, 5.08], [7.89, 9.24, 7.13], [10.14, 9.98, 5.01], [10.72, 6.64, 5.58], [5.43, 8.8, 9.24], [2.66, 5.72, 4.28], [7.42, 9.59, 3.69]]}}, "density": {"method": "The volume that VASP's r²SCAN+rVV10 gave after the learned potential's quench.", "known_error": "It was 4% from the measured density (root mean square) in 45 oxide glasses and dense films.", "g_per_cm3": 5.83}, "thermal_conductivity": {"method": "Calculated by the harmonic theory of Allen and Feldman, in r²SCAN+rVV10 without spin, by our plane-wave PAW DFT code. That relaxed the cell's atoms again at its volume, to 0.003 eV/Å, and found its force constants by perturbation theory, at 500 eV and Γ. They were interpolated to 4×4×4 wavevectors, with the long-ranged forces of the Born charges. A mode's diffusivity sums its couplings to the others by the heat flux, and we gave that sum's delta function a Gaussian's standard deviation of 1.1 meV, which is four spacings of the lower half of the modes. The modes have Bose–Einstein statistics, and the structure is frozen at every temperature. Anharmonicity, the long free paths of sound waves, any electrons' heat and a film's interfaces are left out.", "known_error": "It usually reads low, and it failed its check on films. For about 55 bulk oxide glasses at room temperature, it gave a median 0.8 of the measured value, and 0.65 to 1.1 for eight in ten. About a quarter of those were measured as diffusivities, which we multiplied by our own heat capacities. For 19 oxide and nitride films the median was 0.8 too, but that range was 0.5 to 1.6, and it predicted the changes between one laboratory's films no better than assuming none. In–Zn and In–Ga–Zn oxides read 0.45 to 0.75, and no oxide of Hf or Zr could be checked. Other temperatures are nearly unchecked, and the cold values can be much lower still, as Si₃N₄'s was at 100 K.", "at_300_k_w_per_m_k": 0.742, "along_x_y_and_z_at_300_k_w_per_m_k": [0.773, 0.74, 0.713], "by_temperature_w_per_m_k": {"100 K": 0.381, "150 K": 0.518, "200 K": 0.618, "250 K": 0.69, "300 K": 0.742, "400 K": 0.809, "500 K": 0.848, "600 K": 0.871}}, "dielectric_response": {"method": "Perturbation theory in r²SCAN+rVV10 by our DFT code, on a shifted 2×2×2 mesh, with the ions' part from the harmonic modes at Γ. One soft mode can dominate that part in a cell.", "known_error": "These weren't themselves checked against measurements. In 356 oxide cells both constants were a median 2% above those of a method in VASP, whose static constant erred by about 25% against measured oxides. That one was 1.6 to 1.8 times too high for five of nine films with much La or Zr, and only 0.4 to 0.6 of the four highest measured constants, those of Nb₂O₅, SrTa₂O₆, LaLuO₃ and a bismuth borate.", "electronic_dielectric_constant": 4.28, "static_dielectric_constant": 20.5, "mean_born_charges_e": {"Ge": 3.63, "La": 4.4, "O": -2.34, "Ta": 5.77, "Ti": 4.66}}, "run_times": ["r²SCAN+rVV10 relaxation, perturbation theory with a field and Allen–Feldman sums in our DFT code (99 atoms): 538 s on 16 vCPUs (AMD EPYC)."]}